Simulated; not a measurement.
{"formula": "La4Ni2InB6", "space_group": "R-3m", "property": "relaxed structure and formation energy", "method": {"name": "r²SCAN", "program": "dft", "known_error": "On alloys and other crystals with few anions or none in our tests, it missed measured formation enthalpies by 0.05 eV per atom and volumes by 1.5% on average. Its competing phases and elements may have used any of our builds. Put on one zero, their energies agreed within 0.13 meV per atom in nine of ten, but about one magnetic run in fifty ended in another state."}, "notes": ["A learned potential took the relaxation's first steps, and DFT finished it. No distortion of lower symmetry was looked for, except any that an order of spins or orbitals brings, so the crystal may be unstable against one.", "The hull is built from a list of measured and predicted phases of these elements, in the same method. Most of those were relaxed by a learned potential and then loosely by DFT, which in a few left the potential's cell as it was.", "In our tests the cohesive energies of 22 transition metals missed by 0.4 eV per atom on average, and a compound carries its elements' errors in proportion.", "The states at the Fermi level are averaged over about 0.1 eV.", "A label such as La1 counts that element's sites, in the structure's order.", "Our list of phases has no other structure of this formula, so none was compared."], "structure": {"cell": {"a": 5.408, "c": 24.449}, "sites": [["La", "6c", 0, 0, 0.2549], ["La", "6c", 0, 0, 0.4107], ["Ni", "6c", 0, 0, 0.1218], ["In", "3a", 0, 0, 0], ["B", "18g", 0.3302, 0, 0.5]], "relaxed_in": "r²SCAN", "before_relaxation": {"source": "a calculated one, made by putting other elements into a structure from the Materials Project or the Crystallography Open Database and relaxing it with the learned potential PET-OMat", "space_group": "R-3m", "cell": {"a": 5.439, "c": 24.194}, "sites": [["La", "6c", 0, 0, 0.2543], ["La", "6c", 0, 0, 0.4127], ["Ni", "6c", 0, 0, 0.1187], ["In", "3a", 0, 0, 0], ["B", "18g", 0.3311, 0, 0.5]]}}, "values": {"formation_energy_eV_per_atom": -0.526, "energy_above_hull_meV_per_atom": 21, "cohesive_energy_eV_per_atom": 5.49, "band_gap_eV": 0.0, "states_at_fermi_level_per_eV_per_atom": 0.31, "unenhanced_sommerfeld_coefficient_mJ_per_K2_per_mol_of_atoms": 0.73, "density_g_per_cm3": 6.86, "volume_Å3_per_atom": 15.88, "magnetic_order": "none", "dimensions_of_bonding": 3, "is_polar": false, "nearest_neighbours_Å": {"B–B": 1.79, "Ni–B": 2.12, "La–B": 2.82, "Ni–In": 2.98}, "neighbours": {"La1": "6 B at 2.82 Å, 4 La (3 at 3.12 and 1 at 3.81 Å), 4 Ni (1 at 3.25 and 3 at 3.30 Å) and 3 In at 3.66 Å", "La2": "6 B at 2.82 Å, 4 La (3 at 3.12 and 1 at 3.81 Å), 3 Ni at 3.31 Å and 3 In at 3.65 Å", "Ni": "6 B at 2.12 Å, 1 In at 2.98 Å and 7 La (1 at 3.25, 3 at 3.30 and 3 at 3.31 Å)", "In": "2 Ni at 2.98 Å (180° apart) and 12 La (6 at 3.65 and 6 at 3.66 Å)", "B": "3 B (2 at 1.79 and 1 at 1.84 Å), 2 Ni at 2.12 Å and 4 La at 2.82 Å"}, "shortest_distances_of_other_pairs_Å": {"Ni–Ni": 3.82}, "lowest_mixture_of_other_formulas": [{"formula": "LaB4", "space_group": "P4/mbm", "share_of_atoms": 0.517, "formation_energy_eV_per_atom": -0.623, "structure_is_from": "the Materials Project"}, {"formula": "LaNi3B", "space_group": "Imma", "share_of_atoms": 0.241, "formation_energy_eV_per_atom": -0.433, "structure_is_from": "the Materials Project"}, {"formula": "La5In3", "space_group": "I4/mcm", "share_of_atoms": 0.131, "formation_energy_eV_per_atom": -0.547, "structure_is_by_analogy": true}, {"formula": "La8NiIn3", "space_group": "P6_3mc", "share_of_atoms": 0.112, "formation_energy_eV_per_atom": -0.447, "structure_is_by_analogy": true}], "energy_above_that_mixture_meV_per_atom": 21}, "notes_on_the_results": {"notes": ["The formation energy is relative to double hcp La, ferromagnetic fcc Ni, tetragonal In and α-rhombohedral B.", "No lower state came from starting with parallel spins."]}, "run_times": {"relaxation_and_ground_state": ["The learned potential PET-OMat, first guess at the structure, which DFT may not use (13 atoms): 9 s on 4 vCPUs (Intel Xeon).", "r²SCAN single point, 5 runs (13 atoms): from 8 s (49 k-points, spin-polarised) to 27 s (500 k-points) on 4 vCPUs, summing to 87 s.", "r²SCAN relaxation (13 atoms, 196 k-points, 6 steps): 32 s on 4 vCPUs (Intel Xeon 6975P-C).", "r²SCAN single point with band energies (13 atoms, 242 k-points, bands at 150 k-points): 24 s on 4 vCPUs (Intel Xeon 6975P-C).", "Together these used 10 vCPU-minutes."]}}